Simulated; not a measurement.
{"formula": "RbLiLa2Te4", "space_group": "Cmcm", "property": "Bader charges", "method": {"name": "r²SCAN+rVV10, with Bader's analysis of the density", "program": "our DFT code", "known_error": "In our tests on over 100 crystals, our DFT code's and VASP's mean charges of an element differed by 0.01 e in the median, and by about 0.3 e at most, in perchlorates, where our DFT code's match a calculation with all the electrons."}, "notes": ["Sites are numbered by element in the order of the structure's list, and are given only where an element's atoms differ by 0.05 e or more.", "A Bader charge is not an oxidation state: in a salt it's usually smaller, and in an alloy it also counts how the atoms share the space.", "Our own script averages the atoms' charges, and gives any maximum of the density on a bond between two like atoms of a non-metal or metalloid to those atoms.", "The values leave out spin–orbit coupling.", "The remaining notes are on the crystal's structure and ground state.", "The gap in r²SCAN+rVV10 is typically 20 to 30% too narrow, by our tests.", "With spin–orbit coupling a gap in r²SCAN+rVV10 is usually too narrow, so it needn't be nearer the real one than the gap without."], "structure": {"cell": {"a": 4.668, "b": 15.478, "c": 16.084}, "sites": [["Rb", "4c", 0, 0.1106, 0.25], ["Li", "4c", 0, 0.8387, 0.25], ["La", "8f", 0, 0.366, 0.062], ["Te", "4a", 0, 0, 0], ["Te", "4c", 0, 0.4319, 0.25], ["Te", "8f", 0, 0.2662, 0.6126]], "relaxed_in": "r²SCAN+rVV10", "starting_structure": "a calculated one from the Alexandria database"}, "values": {"mean_charges_e": {"Rb": 0.8, "Li": 0.87, "La": 1.75, "Te": -1.29}, "charges_of_unlike_sites_e": {"Te1": -1.25, "Te2": -1.37, "Te3": -1.28}, "mean_basin_volumes_Å3": {"Rb": 29.8, "Li": 3.9, "La": 23.9, "Te": 52.3}}, "ground_state": {"method": "r²SCAN+rVV10", "program": "our DFT code", "energy_above_hull_meV_per_atom": 10, "magnetic_order": "none"}, "run_times": {"this_property": ["Our DFT code, r²SCAN+rVV10 single point with Bader charges (16 atoms, 80 k-points): 16 s on 16 vCPUs (AMD EPYC)."]}}